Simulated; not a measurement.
{"formula": "Na2Cu(CO3)(SO4)", "space_group": "P2_1/m", "property": "magnetic ordering temperature, exchange couplings and magnons", "method": {"name": "r²SCAN+U (U = 3 eV on Cu) fit to collinear orders' energies, with a classical Monte Carlo", "program": "The DFT code and UppASD 6.0.2", "known_error": "Our tests had too few crystals with such spins to give its error."}, "notes": ["These values belong to the calculated collinear order, which may well not be the real one, and another order would have others.", "The couplings are from the energies of collinear orders, with the relaxed crystal held. 17 runs were made, in cells of up to 48 atoms. The k-meshes have 16 to 36 points.", "Without a U, this fit gave KCuF₃ five times its measured temperature, so with spins on Cu its temperatures may be far too high.", "The Curie–Weiss temperature is much rougher than an ordering temperature, and can have the wrong sign where couplings compete.", "A coupling's neighbours are the number of such pairs that an atom of its first site has, on average.", "With the same couplings, quantum spins S would have mean-field and Curie–Weiss temperatures (S + 1)/S times as large as these classical ones.", "With a U the couplings and magnons may still be too strong. Classical spins order too low, which can hide that in the temperature.", "The remaining notes are on the crystal's structure and ground state.", "In our tests on ten oxides and oxychlorides of divalent Cu, the gap in r²SCAN with a U missed measured ones by 0.4 eV on average, and was from 1.0 too narrow to 0.4 too wide.", "r²SCAN+U can choose the wrong magnetic order, or give one to a crystal that really has none."], "caution": "Some of these results are doubtful; see the notes after them.", "values": {"curie_temperature_K": null, "mean_field_temperature_K": 4.4, "curie_weiss_temperature_K": 4.4, "model_keeps_the_order": true, "magnon_bandwidth_meV": 4.6, "mean_spins_with_what_they_induce_μB": {"Cu": 1.0}, "chief_couplings": [{"pair": "Cu–Cu", "distance_Å": 5.01, "neighbours": 2, "J_meV": 0.54}, {"pair": "Cu–Cu", "distance_Å": 5.13, "neighbours": 2, "J_meV": 0.04}, {"pair": "Cu–Cu", "distance_Å": 7.12, "neighbours": 2, "J_meV": -0.01}]}, "structure": {"cell": {"a": 5.011, "b": 7.123, "c": 8.569, "beta": 91.76}, "sites": [["Na", "4f", 0.2423, -0.0024, 0.2724], ["Cu", "2e", 0.7852, 0.25, 0.1415], ["C", "2e", 0.7262, 0.25, 0.4174], ["S", "2e", 0.2826, 0.25, 0.9089], ["O", "2e", 0.1605, 0.25, 0.066], ["O", "2e", 0.5293, 0.25, 0.3137], ["O", "2e", 0.5823, 0.25, 0.9366], ["O", "2e", 0.6937, 0.25, 0.5607], ["O", "2e", 0.9585, 0.25, 0.3537], ["O", "4f", 0.2051, 0.0803, 0.8225]], "relaxed_in": "r²SCAN+U (U = 3 eV on Cu)", "starting_structure": "a calculated one from the Materials Project"}, "ground_state": {"method": "r²SCAN+U", "program": "dft", "energy_above_hull_meV_per_atom": 35, "magnetic_order": "ferromagnetic", "kind_of_order_is_decided_in_this_method": false}, "notes_on_the_results": {"notes": ["They are fitted to E = −Σ J e·e over pairs of unit vectors, so a positive J favours parallel spins. There are 7 couplings, out to 8.6 Å, which take in those of longer bonds. Of the couplings, 4 are too small to tell from none, and taken as none. The fit has no separate term for one bond within that reach, at 8.42 Å, so its coupling is either missing or taken in by others. The fit misses the energies by 0.00 meV per spin, where those energies span 1.2 meV per spin.", "All of one atom's couplings add up to: Cu +1.15 meV.", "In the model this order is stable against every small turn, so no spiral, canting or other order lies lower.", "In a classical Monte Carlo (UppASD) it orders at 0.67 K, against 4.4 K in mean field. In two directions or three the order has next to no stiffness against a slow twist, since its couplings are weak there, or cancel. The Monte Carlo's figure then rests on what little holds the order together, and on the shape of the sample that was simulated, so it isn't given as a value. Whether and where the real crystal orders would also depend on quantum fluctuations and on the anisotropy, which is left out.", "The magnons are from linear spin-wave theory without anisotropy, and some spins twist almost freely, at least in one direction, so no stiffness is given for the long waves.", "The remaining notes are on the crystal's structure and ground state.", "The magnetic order is undecided, since the lowest states are too close to rank with confidence."]}, "run_times": {"this_property": ["r²SCAN+U single point, 17 runs (spin-polarised): from 7 s (24 atoms, 36 k-points) to 55 s (48 atoms, 16 k-points) on 16 vCPUs, summing to 6.8 min.", "UppASD, classical Heisenberg Monte Carlo temperature scan with the model's ground state and spin waves (2 spins and 6 couplings per cell, supercells of some thousands of spins): 24 s on 16 vCPUs (Intel Xeon).", "Together these used 1.9 vCPU-hours."]}}